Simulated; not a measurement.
{"formula": "La3Au3Bi4", "space_group": "I-43d", "property": "self-trapping of a carrier as a small polaron", "of": {"carrier": "electron"}, "method": {"name": "r²SCAN+rVV10 supercell at one k-point, searched from several distortions in PBEsol, with the carrier's self-interaction avoided by taking its energy from an orbital of the distorted, neutral cell and its forces from a run with a twentieth of it", "program": "VASP 6.6.1, with our DFT code for the permittivities", "known_error": "In 34 cases in oxides and halides, of which only three were free holes, it agreed with measurement on whether a carrier traps itself."}, "notes": ["The values leave out spin–orbit coupling.", "The remaining notes are on the crystal's structure and ground state.", "The ground state's band edges weren't searched for again with spin–orbit coupling, so its gap with that may be too wide. The ground state's two gaps alone don't show whether spin–orbit coupling has inverted the bands.", "Without spin–orbit coupling, the gap in r²SCAN+rVV10 of a compound of Pb, Bi or Po can be far wider than the real one, as it is in PbTe and Bi₂Te₃.", "With spin–orbit coupling a gap in r²SCAN+rVV10 is usually too narrow, unless the bands are inverted, so it needn't be nearer the real one than the gap without."], "values": {"trapping_energy_eV": 0.0}, "structure": {"cell": {"a": 10.334}, "sites": [["La", "12a", 0.375, 0, 0.25], ["Au", "12b", 0.875, 0, 0.25], ["Bi", "16c", 0.0874, 0.0874, 0.0874]], "relaxed_in": "r²SCAN+rVV10", "starting_structure": "a calculated one from the Materials Project"}, "ground_state": {"method": "r²SCAN+rVV10", "program": "our DFT code", "energy_above_hull_meV_per_atom": 0, "magnetic_order": "none"}, "notes_on_the_results": {"notes": ["The supercell has 60 atoms, and its images lie 10.3 Å apart. In that cell, at one mean-value k-point, away from Γ, VASP relaxed two starting distortions with PBEsol, in which none bound the electron, and then the likeliest of them with r²SCAN+rVV10. In r²SCAN+rVV10, at that k-point, the undistorted cell's lowest empty orbital is 41% on La, 32% on Bi and 27% on Au, counting only what lies within spheres about the atoms, which would miss much of it if it is s-like.", "No self-trapped electron was found. From the likeliest starting structure it spread too far to count as localised in both functionals, even when the forces that it exerts on the atoms were artificially increased. So the trapping energy is given as 0. A large polaron, wider than the cell, isn't ruled out.", "A starting distortion around a single atom was calculated for La and Au, and for no other element. Much of the conduction-band bottom lies on La, whose 4f levels r²SCAN+rVV10 puts too low, so the result is less certain than usual."]}, "run_times": {"this_property": ["Our DFT code, r²SCAN single point, 2 runs (20 atoms): 20 s (3×3×3 k-mesh) and 44 s (5×5×5 k-mesh) on 4 vCPUs (AMD EPYC).", "Our DFT code, r²SCAN single point with band energies, 2 runs (20 atoms, 4×4×4 k-mesh): 18 s (bands at 20 k-points) and 32 s (bands at 28 k-points) on 16 vCPUs (AMD EPYC).", "Our DFT code, r²SCAN single point with band energies (20 atoms, 4×4×4 k-mesh, bands at 12 k-points): 56 s on 4 vCPUs (AMD EPYC).", "Our DFT code, r²SCAN DFPT Γ-point phonons, permittivity and Born charges with their ground state (20 atoms, 5×5×5 k-mesh, further k-points of its own for the field's response): 5.3 min on 16 vCPUs (AMD EPYC)."]}}